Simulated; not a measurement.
{"formula": "Y3InC", "space_group": "Pm-3m", "property": "plasma frequency and Fermi velocity", "method": {"name": "r²SCAN", "program": "The DFT code and BoltzTraP2 26.3.1", "known_error": "In our tests on 28 metals, its plasma frequencies missed the measured ones by 13% in the median and were mostly too high, most of all in the magnets Fe and FeSn, at 1.7 and 2.6 times the measured."}, "notes": ["BoltzTraP2 interpolated the bands from 1015 irreducible k-points. The sums over the Fermi surface are at 300 K, without spin–orbit coupling. The plasma frequency is Drude's, unscreened. All electrons are taken to have one mean free path λ, which isn't calculated. Correlations that make electrons heavier are left out."], "caution": "Some of these results are doubtful; see the notes after them.", "structure": {"cell": {"a": 4.919}, "sites": [["Y", "3c", 0, 0.5, 0.5], ["In", "1a", 0, 0, 0], ["C", "1b", 0.5, 0.5, 0.5]], "relaxed_in": "r²SCAN", "starting_structure": "a calculated one from the Materials Project"}, "values": {"plasma_frequency_eV": 0.72, "rms_fermi_velocity_1e5_m_per_s": 2.73, "resistivity_times_mean_free_path_1e-16_ohm_m2": 272}, "ground_state": {"method": "r²SCAN", "program": "dft", "energy_above_hull_meV_per_atom": 0, "magnetic_order": "none"}, "notes_on_the_results": {"notes": ["In this method it has few carriers, whose number rests on a slight overlap of the bands, so these figures are only rough.", "The remaining notes are on the crystal's structure and ground state.", "The ground state's bands, in r²SCAN, touch or overlap only slightly, and that functional can close a real gap."]}, "run_times": {"this_property": ["r²SCAN single point with band energies, 7 runs (5 atoms, 500 k-points): from 3 s (bands at 40 k-points) to 7 s (bands at 320 k-points) on 4 vCPUs (AMD EPYC), summing to 36 s.", "r²SCAN single point with band energies, 2 runs (5 atoms, 500 k-points): 5 s (bands at 440 k-points) and 14 s (bands at 1,015 k-points) on 16 vCPUs (AMD EPYC).", "BoltzTraP2, band interpolation and Boltzmann transport, 5 runs (5 atoms, 5 bands): from 2 s (40 irreducible k-points) to 15 s (1,015 irreducible k-points) on 4 vCPUs (Intel Xeon), summing to 27 s.", "Together these used 9.3 vCPU-minutes."]}}